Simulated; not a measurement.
{"formula": "Ba6IrAg2", "space_group": "P2_1/c", "property": "electric field gradients and quadrupole couplings", "method": {"name": "r²SCAN", "program": "our DFT code", "known_error": "In our tests on 74 crystals, 83 quadrupole couplings of various elements lay typically 10% from the measured ones, and within 25% four times in five, though small ones can be far off."}, "notes": ["The gradients are for atoms at rest. Vzz is the tensor's principal value of largest size. A coupling is the size of eQVzz/h, for the isotope's tabulated quadrupole moment Q (Stone, IAEA, INDC(NDS)-0833, 2021). A site's number counts its element's sites in the structure's order. The gradients are calculated with harder PAW data than usual, which can change the gradients at elements other than Ir by about a tenth.", "Spin–orbit coupling is left out, which can move the gradients at and beside Ir. In our tests it moved some heavy elements' by next to nothing, and Bi's in Bi₂Se₃ by over half.", "The gradient at Ir is less sure than the known error says. In our repeats of gradients over 0.3 × 10²¹ V/m² that passed our other checks, our DFT code's and VASP's sizes differed by over a quarter at 17 of 48 sites of Ni and 12 of 44 of Ir, against 4% of all others."], "caution": "Some of these results are doubtful; see the notes after them.", "structure": {"cell": {"a": 7.909, "b": 8.814, "c": 13.827, "beta": 122.58}, "sites": [["Ba", "4e", 0.1003, 0.0431, 0.2402], ["Ba", "4e", 0.227, 0.699, 0.0676], ["Ba", "4e", 0.3755, 0.1683, 0.061], ["Ir", "2a", 0, 0, 0], ["Ag", "4e", 0.3064, 0.1094, 0.7555]], "relaxed_in": "r²SCAN", "starting_structure": "a calculated one from the Alexandria database"}, "values": {"sites": {"Ba1": {"Vzz_1e21_V_per_m2": -4.01, "asymmetry": 0.36, "isotope": "137Ba", "quadrupole_coupling_size_MHz": 22.9, "highest_NQR_line_MHz": 11.7}, "Ba2": {"Vzz_1e21_V_per_m2": -4.8, "asymmetry": 0.93, "isotope": "137Ba", "quadrupole_coupling_size_MHz": 27.4, "highest_NQR_line_MHz": 15.6}, "Ba3": {"Vzz_1e21_V_per_m2": -2.3, "asymmetry": 0.94, "isotope": "137Ba", "quadrupole_coupling_size_MHz": 13.1, "highest_NQR_line_MHz": 7.46}, "Ag": {"Vzz_1e21_V_per_m2": 3.42, "asymmetry": 0.78}}}, "ground_state": {"method": "r²SCAN", "program": "our DFT code", "energy_above_hull_meV_per_atom": 4, "magnetic_order": "none"}, "notes_on_the_results": {"notes": ["By Löwdin's projections, Ir's d orbitals hold 8.31 electrons, and dxy + dx²−y² − (dxz + dyz)/2 − dz² is +0.01, with z along the axis of Vzz. These counts move charge from anions to cations, so they compare only between sites with like neighbours, and to about 0.03 electron. A positive imbalance makes Vzz more positive, but uneven p orbitals, which aren't counted, often outweigh it.", "At Ba1, Ba2, Ba3 and Ag, a coarser mesh of k-points may change the gradient by up to a quarter, or by 0.04 × 10²¹ V/m² where it is small.", "Where the asymmetry is near 1, Vzz's sign and axis say little."]}, "run_times": {"this_property": ["Our DFT code, r²SCAN single point with electric field gradients, 2 runs (18 atoms, 800 eV cutoff): 88 s (120 k-points) and 3.4 min (252 k-points) on 16 vCPUs (AMD EPYC).", "Our DFT code, r²SCAN single point (18 atoms, 120 k-points): 57 s on 16 vCPUs (AMD EPYC).", "Together these used 94 vCPU-minutes."]}}